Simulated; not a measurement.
{"formula": "HfRh2Pt8", "space_group": "C2/m", "property": "plasma frequency and Fermi velocity", "method": {"name": "r²SCAN", "program": "The DFT code and BoltzTraP2 26.3.1", "known_error": "In our tests on 28 metals, its plasma frequencies missed the measured ones by 13% in the median and were mostly too high, most of all in the magnets Fe and FeSn, at 1.7 and 2.6 times the measured."}, "notes": ["BoltzTraP2 interpolated the bands from 7676 irreducible k-points. The sums over the Fermi surface are at 300 K, without spin–orbit coupling. The plasma frequency is Drude's, unscreened. All electrons are taken to have one mean free path λ, which isn't calculated. Correlations that make electrons heavier are left out.", "These are the figures of the magnetic order that is given, and can change much with that order.", "The remaining notes are on the crystal's structure and ground state.", "The magnetic orders were compared without spin–orbit coupling, which is strong on Rh, and can change which is lowest."], "caution": "The crystal's structure or ground state is in some doubt; see the notes after the results.", "values": {"plasma_frequency_eV": 3.61, "rms_fermi_velocity_1e5_m_per_s": 2.74, "resistivity_times_mean_free_path_1e-16_ohm_m2": 11.9, "lowest_plasma_frequency_eV": 3.25, "highest_plasma_frequency_eV": 4.02, "resistivity_times_mean_free_path_along_best_axis_1e-16_ohm_m2": 9.71, "resistivity_times_mean_free_path_along_worst_axis_1e-16_ohm_m2": 14.6, "spin_polarisation_of_current_percent": -3}, "structure": {"cell": {"a": 14.238, "b": 3.931, "c": 6.27, "beta": 105.42}, "sites": [["Hf", "2a", 0, 0, 0], ["Rh", "4i", 0.2766, 0, 0.3714], ["Pt", "4i", 0.0938, 0, 0.4468], ["Pt", "4i", 0.1834, 0, 0.9148], ["Pt", "4i", 0.3641, 0, 0.8161], ["Pt", "4i", 0.4528, 0, 0.2742]], "relaxed_in": "r²SCAN", "starting_structure": "a calculated one from the Alexandria database"}, "ground_state": {"method": "r²SCAN", "program": "dft", "energy_above_hull_meV_per_atom": 41, "magnetic_order": "ferromagnetic"}, "notes_on_the_results": {"notes": ["The plasma frequency is 4.02 eV along b, 3.52 at 19° from c and 3.25 at 19° from the normal to the bc plane, with a root mean square of 3.61.", "The resistivity times λ is 9.71 × 10⁻¹⁶ Ω m² along b, 12.4 at 18° from c and 14.6 at 18° from the normal to the bc plane, with a harmonic mean of 11.9.", "The mean plasma frequency is 2.51 eV for the majority spin and 2.59 eV for the minority spin, which add in squares. In these sums the two spins have 0.51 and 0.51 states per eV and atom, with root-mean-square velocities of 2.71 and 2.77 × 10⁵ m/s. With one relaxation time, the current's spin polarisation is 3%, in favour of the minority spin.", "The remaining notes are on the crystal's structure and ground state.", "DFT often gives a metal weak moments that the real one lacks, so this one's may not be real."]}, "run_times": {"this_property": ["r²SCAN single point with band energies, 32 runs (11 atoms, 588 k-points, spin-polarised): from 24 s (bands at 128 k-points) to 3.2 min (bands at 451 k-points) on 16 vCPUs, summing to 34 min.", "BoltzTraP2, band interpolation and Boltzmann transport, 4 runs (11 atoms): from 6 s (17 bands, 128 irreducible k-points) to 55 s (19 bands, 2,740 irreducible k-points) on 4 vCPUs (AMD EPYC), summing to 76 s.", "BoltzTraP2, band interpolation and Boltzmann transport (11 atoms, 19 bands, 7,676 irreducible k-points): 6.9 min on 32 vCPUs (AMD EPYC).", "Together these used 13 vCPU-hours."]}}